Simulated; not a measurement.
{"formula": "Sr3Bi2Te2S4", "space_group": "R-3m", "property": "refractive index and optical absorption", "method": {"name": "r²SCAN with spin–orbit coupling, by independent particles, with the shift that would give HSE06's gap without the coupling, and without excitons, local fields or phonons", "program": "dft", "known_error": "In our tests it missed 15 measured gaps of compounds of Tl, Pb or Bi by 0.4 eV on average, mostly too low, and eight refractive indices were 4% too high."}, "notes": ["Each transition is smeared by 0.1 eV, which limits how well an onset is placed.", "Local fields would lower the index and the absorption most for light polarised perpendicular to its layers. In our tests on four layered semiconductors, that index less the one within the layers was 0.2 to 0.6 too high, so a large birefringence may be half the real one, and a small one many times too small or of the wrong sign.", "The remaining notes are on the crystal's structure and ground state.", "The ground state's two gaps alone don't show whether spin–orbit coupling has inverted the bands.", "Without spin–orbit coupling, the gap in r²SCAN+rVV10 of a compound of Pb, Bi or Po can be far wider than the real one, as it is in PbTe and Bi₂Te₃.", "With spin–orbit coupling a gap in r²SCAN+rVV10 is usually too narrow, unless the bands are inverted, so it needn't be nearer the real one than the gap without."], "caution": "Some of these results are doubtful; see the notes after them.", "values": {"refractive_index_at_long_wavelengths": 3.27, "electronic_permittivity": 10.7, "refractive_index_at_589_nm": 3.54, "refractive_index_at_589_nm_by_polarisation": {"across c": 3.55, "along c": 3.56}, "birefringence_at_long_wavelengths": 0.418, "birefringence_at_589_nm": 0.011, "abbe_number": null, "onset_of_direct_absorption_at_1_per_μm_eV": 0.7, "onset_above_band_gap_eV": 0.04, "onset_of_direct_absorption_at_10_per_μm_eV": 1.63, "direct_absorption_at_589_nm_per_μm": 17, "efficiency_of_an_ideal_solar_cell_0.5_μm_thick_by_direct_absorption_percent": 20.5}, "structure": {"cell": {"a": 4.261, "c": 61.865}, "sites": [["Sr", "3a", 0, 0, 0], ["Sr", "6c", 0, 0, 0.2773], ["Bi", "6c", 0, 0, 0.4458], ["Te", "6c", 0, 0, 0.1923], ["S", "6c", 0, 0, 0.0835], ["S", "6c", 0, 0, 0.3614]], "relaxed_in": "r²SCAN+rVV10", "starting_structure": "a calculated one, made by putting other elements into a structure from the Materials Project or the Crystallography Open Database and relaxing it with the learned potential PET-OMat"}, "ground_state": {"method": "r²SCAN+rVV10", "program": "dft", "energy_above_hull_meV_per_atom": 12, "magnetic_order": "none"}, "notes_on_the_results": {"notes": ["Every transition is moved up by 0.21 eV, which without the coupling would make the least direct gap 1.56 eV, as in HSE06. The coupling narrows r²SCAN's least direct gap by 0.90 eV, to 0.45 eV, which the shift makes 0.66 eV. It narrows r²SCAN's band gap by 0.90 eV, and the same change turns the 1.56 eV in HSE06 into 0.66 eV.", "Some polarisation reaches 1 per μm at 0.67 eV, and at 1.30 eV all of them do, a spread of 0.63 eV. By axis, it is first reached at 0.67 eV across c and 1.30 eV along c.", "Up to 8 eV, the mean ε₂, smoothed, has peaks of 11 at 2.8 eV, 12 at 3.5 eV and 11 at 4.6 eV.", "Light of 589 nm lies above the direct gap, so the index there is the real part of a complex one, which we haven't tested and which can change fast with the wavelength. The mean index rises by 0.1777 from 656 to 486 nm, for an Abbe number of 14.3, which doesn't count, since the crystal absorbs at or near those wavelengths.", "Sunlight (AM1.5G) offers 61.1 mA/cm² above the band gap of 0.66 eV, of which a film 500 nm thick on a mirror, with no reflection at its front, absorbs 57.9. With only the radiative loss of a perfect absorber with that gap, a film's efficiency would be 20.5%.", "Without the coupling, by the same functional and shift, absorption would reach 1 per μm at 1.91 eV, which is 0.35 eV above its band gap of 1.56 eV; the spread between polarisations would be 0.27 eV; at 589 nm the absorption would be 2.2 per μm and the index 3.69; a film's efficiency would be 22.2%."]}, "run_times": {"this_property": ["r²SCAN single point, 2 runs (11 atoms): 8 s (49 k-points) and 17 s (169 k-points) on 4 vCPUs (AMD EPYC).", "r²SCAN single point with band energies, 3 runs (11 atoms, 49 k-points): from 7 s (bands at 8 k-points) to 17 s (bands at 35 k-points) on 4 vCPUs (AMD EPYC), summing to 33 s.", "HSE06 single point with band energies (11 atoms, 49 k-points, bands at 1 k-point): 27 s on 16 vCPUs (AMD EPYC).", "r²SCAN+SOC single point with band energies (11 atoms, 49 k-points, with a search for the band edges over many further k-points): 20 s on 16 vCPUs (AMD EPYC).", "r²SCAN+SOC single point with independent-particle optics (11 atoms, 121 k-points, 3,267-point k-mesh for the optics, 146 empty bands): 24 min on 32 vCPUs (AMD EPYC).", "r²SCAN single point with independent-particle optics (11 atoms, 121 k-points, 3,267-point k-mesh for the optics, 73 empty bands): 2.3 min on 16 vCPUs (AMD EPYC).", "r²SCAN single point with independent-particle optics (11 atoms, 64 k-points, 73 empty bands): 3.7 min on 4 vCPUs (AMD EPYC).", "Together these used 14 vCPU-hours."]}}